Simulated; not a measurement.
{"formula": "FeGeOS", "space_group": "Pca2_1", "property": "orbital make-up of the electronic states", "method": {"name": "r²SCAN, with Löwdin's projections of the states", "program": "our DFT code", "known_error": "In our tests on 61 crystals, our DFT code and VASP agreed within 0.05 eV on a centre and 1 point on a share nine times in ten, but another choice of orbitals often changes a share by 10 to 60% of itself, and typically moves a centre by 0.1 eV, or by 0.3 for an early metal's d and 0.7 for a metal's p."}, "notes": ["Our DFT code projects the states on free atoms' orbitals, made orthogonal by Löwdin's method, and our own script averages over energy, so counts and shares are approximate.", "A shell's centre is the mean energy of the middle 80% of its filled states, over all its element's atoms, and its marks are the means around their 10% and 90% points. Its count includes its share of the bonds, so a formally empty shell has one too.", "What a shell has below the lowest energy that is counted, as in the 2s bands of N, O and F, is left out, so its count can be short.", "Energies are from the valence-band top, and states are counted down to −12 eV, or −17 for Ge 4s. A shell may have gaps between its marks, so its centre is a mean and needn't be a level. Weight in a distant band can pull a mark far out, and the centre too.", "The shares of the highest filled and the lowest empty state are means over any states that are degenerate with them. Those within 0.3 eV can differ, since a flatter band nearby can outweigh that state.", "The rest of the states lies in shells that aren't named, such as most elements' outer s, or in no orbital, as between the atoms. Most metals' empty p shells aren't projected on, so their neighbours' counts and shares take in part of that weight.", "The remaining notes are on the crystal's structure and ground state.", "r²SCAN can choose the wrong magnetic order, or give one to a crystal that really has none."], "caution": "The crystal's structure or ground state is in some doubt; see the notes after the results.", "values": {"filled_shells": {"Fe 3d": {"electrons_per_atom": 6.3, "centre_eV": -3.14, "lower_mark_eV": -5.5, "upper_mark_eV": -0.5}, "Ge 4s": {"electrons_per_atom": 1.6, "centre_eV": -6.29, "lower_mark_eV": -10.4, "upper_mark_eV": -1.4}, "Ge 4p": {"electrons_per_atom": 1.4, "centre_eV": -4.19, "lower_mark_eV": -7.0, "upper_mark_eV": -1.2}, "O 2p": {"electrons_per_atom": 5.0, "centre_eV": -5.24, "lower_mark_eV": -8.8, "upper_mark_eV": -2.3}, "S 3p": {"electrons_per_atom": 4.9, "centre_eV": -4.06, "lower_mark_eV": -6.2, "upper_mark_eV": -1.6}}, "shares_within_0.3_eV_of_the_valence_band_top_percent": {"Fe 3d": 85, "S 3p": 5, "Ge 4p": 4, "O 2p": 2, "Ge 4s": 1, "the rest": 3}, "shares_within_0.3_eV_of_the_conduction_band_bottom_percent": {"Fe 3d": 77, "Ge 4p": 8, "S 3p": 5, "O 2p": 3, "the rest": 7}, "shares_of_the_highest_filled_state_percent": {"Fe 3d": 74, "S 3p": 8, "Ge 4s": 6, "Ge 4p": 6, "O 2p": 4, "the rest": 2}, "shares_of_the_lowest_empty_state_percent": {"Fe 3d": 68, "Ge 4p": 16, "S 3p": 5, "O 2p": 3, "the rest": 7}}, "structure": {"cell": {"a": 7.645, "b": 6.8, "c": 5.331}, "sites": [["Fe", "4a", 0.0912, 0.1419, 0], ["Ge", "4a", 0.1106, 0.6209, 0.1099], ["O", "4a", 0.032, 0.4106, 0.9079], ["S", "4a", 0.097, 0.1292, 0.4456]], "relaxed_in": "r²SCAN", "starting_structure": "a calculated one from the Open Quantum Materials Database"}, "ground_state": {"method": "r²SCAN", "program": "our DFT code", "energy_above_hull_meV_per_atom": 203, "magnetic_order": "antiferromagnetic"}, "notes_on_the_results": {"notes": ["The remaining notes are on the crystal's structure and ground state.", "Another structure of this formula, one from OQMD in space group P2_12_12_1, lies 35 meV per atom below the crystal.", "In its magnetic order, a distortion shifts atoms by up to 0.01 Å, which is averaged out in the structure that is given.", "Without a U, the gap in r²SCAN of a compound with moments on an open d shell can be several times too narrow."]}, "run_times": {"this_property": ["Our DFT code, r²SCAN single point with density of states (32 atoms, 60 k-points, 384-point k-mesh for the density of states, spin-polarised): 11 min on 16 vCPUs (Intel Xeon)."]}}